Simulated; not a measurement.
{"series": "Ions by the loss of O from SbOFₙ, in the gas", "what_changes": "the number of F ligands, n", "about": "These values are gathered from the members' own records, and the series may have further members that aren't given here. A pair of members is compared in the methods that have both. The methods disagree on it if two put it in opposite orders, each by more than any stated margin, and it's otherwise too close to tell if one is within that margin. Signs are counted likewise. A percentage is null where the mean size is within the margin. Agreement between methods doesn't show that they're right.", "quantities": [{"quantity": "the threshold at 0 K of dissociative attachment, with the electron on what is lost, in eV", "methods_and_checks": ["A threshold is the least energy that an electron has to bring for the parts at rest, with no barrier or resonance calculated, and a negative one means that the step gives out energy. Single points in PySCF, in a triple-zeta basis with diffuse functions (quadruple zeta for CCSD(T)), on ωB97X-D3(BJ) structures, with a shared spin–orbit shift and, unless the value is vertical, zero-point energy. A member may never have been made. Each ion has the lowest form that any start reached. Other isomers weren't searched for, and may lie lower. Thresholds of attachment aren't checked against measurements."], "members": [{"member": "e⁻ + SbO → Sb + O⁻", "ωB97M-V": 2.63, "PBE0-D3(BJ)": 2.65, "r²SCAN-D4": 2.76, "B2GP-PLYP-D3(BJ)": 2.88, "CCSD(T)": 2.76}, {"member": "e⁻ + SbOF → SbF + O⁻", "ωB97M-V": 3.12, "PBE0-D3(BJ)": 3.13, "r²SCAN-D4": 3.25, "B2GP-PLYP-D3(BJ)": 3.38, "CCSD(T)": 3.39}, {"member": "e⁻ + SbOF2 → SbF2 + O⁻", "ωB97M-V": 1.69, "PBE0-D3(BJ)": 1.78, "r²SCAN-D4": 1.85, "B2GP-PLYP-D3(BJ)": 1.71, "CCSD(T)": 1.78}, {"member": "e⁻ + SbOF3 → SbF3 + O⁻", "note": "ωB97M-V is 0.43 eV from CCSD(T) for this value, so the main value is unsure.", "ωB97M-V": 0.3, "PBE0-D3(BJ)": 0.42, "r²SCAN-D4": 0.52, "B2GP-PLYP-D3(BJ)": 0.52, "CCSD(T)": 0.73}], "agreement": {"margin": 0.05, "all methods": {"on_each_member's_sign": {"agree": 4, "disagree": 0}, "on_each_pair's_order": {"agree": 6, "disagree": 0}}, "PBE0-D3(BJ) against ωB97M-V": {"on_each_member's_sign": {"agree": 4, "disagree": 0}, "on_each_pair's_order": {"agree": 6, "disagree": 0}, "mean_difference": 0.06, "mean_absolute_difference_as_percent_of_the_mean_size": 3.1, "mean_absolute_difference_in_changes_between_members_as_percent_of_their_mean_size": 4.3}, "r²SCAN-D4 against ωB97M-V": {"on_each_member's_sign": {"agree": 4, "disagree": 0}, "on_each_pair's_order": {"agree": 6, "disagree": 0}, "mean_difference": 0.16, "mean_absolute_difference_as_percent_of_the_mean_size": 8.3, "mean_absolute_difference_in_changes_between_members_as_percent_of_their_mean_size": 3.2}, "B2GP-PLYP-D3(BJ) against ωB97M-V": {"on_each_member's_sign": {"agree": 4, "disagree": 0}, "on_each_pair's_order": {"agree": 6, "disagree": 0}, "mean_difference": 0.187, "mean_absolute_difference_as_percent_of_the_mean_size": 9.7, "mean_absolute_difference_in_changes_between_members_as_percent_of_their_mean_size": 8.0}, "CCSD(T) against ωB97M-V": {"on_each_member's_sign": {"agree": 4, "disagree": 0}, "on_each_pair's_order": {"agree": 6, "disagree": 0}, "mean_difference": 0.23, "mean_absolute_difference_as_percent_of_the_mean_size": 11.9, "mean_absolute_difference_in_changes_between_members_as_percent_of_their_mean_size": 12.3}}}, {"quantity": "the threshold at 0 K of dissociative ionisation, in eV", "methods_and_checks": ["A threshold is the least energy that an electron has to bring for the parts at rest, with no barrier or resonance calculated, and a negative one means that the step gives out energy. Single points in PySCF, in a triple-zeta basis with diffuse functions (quadruple zeta for CCSD(T)), on ωB97X-D3(BJ) structures, with a shared spin–orbit shift and, unless the value is vertical, zero-point energy. A member may never have been made. Each ion has the lowest form that any start reached. Other isomers weren't searched for, and may lie lower. The check that follows covers only the members that are marked as within it. On 16 measured thresholds of dissociative ionisation (of halomethanes, three hydrides and three carbonyls), ωB97M-V is off by a mean of 0.25 eV (2.1%), which passes the limit of 3% that was set beforehand, as do its trends."], "members": [{"member": "e⁻ + SbO → Sb⁺ + O + 2 e⁻", "note": "One determinant may give only part of the spin–orbit lowering of the free Sb⁺, so thresholds that produce it may be too high.", "ωB97M-V": 12.68, "PBE0-D3(BJ)": 12.75, "r²SCAN-D4": 13.12, "B2GP-PLYP-D3(BJ)": 12.87, "CCSD(T)": 12.86}, {"member": "e⁻ + SbOF → SbF⁺ + O + 2 e⁻", "ωB97M-V": 13.16, "PBE0-D3(BJ)": 13.17, "r²SCAN-D4": 13.47, "B2GP-PLYP-D3(BJ)": 13.33, "CCSD(T)": 13.38}, {"member": "e⁻ + SbOF2 → SbF2⁺ + O + 2 e⁻", "ωB97M-V": 11.81, "PBE0-D3(BJ)": 11.85, "r²SCAN-D4": 12.04, "B2GP-PLYP-D3(BJ)": 11.71, "CCSD(T)": 11.76}, {"member": "e⁻ + SbOF3 → SbF3⁺ + O + 2 e⁻", "ωB97M-V": 13.77, "PBE0-D3(BJ)": 13.69, "r²SCAN-D4": 13.81, "B2GP-PLYP-D3(BJ)": 13.87, "CCSD(T)": 14.06}], "agreement": {"margin": 0.05, "all methods": {"on_each_member's_sign": {"agree": 4, "disagree": 0}, "on_each_pair's_order": {"agree": 6, "disagree": 0}}, "PBE0-D3(BJ) against ωB97M-V": {"on_each_member's_sign": {"agree": 4, "disagree": 0}, "on_each_pair's_order": {"agree": 6, "disagree": 0}, "mean_difference": 0.01, "mean_absolute_difference_as_percent_of_the_mean_size": 0.4, "mean_absolute_difference_in_changes_between_members_as_percent_of_their_mean_size": 7.5}, "r²SCAN-D4 against ωB97M-V": {"on_each_member's_sign": {"agree": 4, "disagree": 0}, "on_each_pair's_order": {"agree": 6, "disagree": 0}, "mean_difference": 0.255, "mean_absolute_difference_as_percent_of_the_mean_size": 2.0, "mean_absolute_difference_in_changes_between_members_as_percent_of_their_mean_size": 20.1}, "B2GP-PLYP-D3(BJ) against ωB97M-V": {"on_each_member's_sign": {"agree": 4, "disagree": 0}, "on_each_pair's_order": {"agree": 6, "disagree": 0}, "mean_difference": 0.09, "mean_absolute_difference_as_percent_of_the_mean_size": 1.1, "mean_absolute_difference_in_changes_between_members_as_percent_of_their_mean_size": 14.8}, "CCSD(T) against ωB97M-V": {"on_each_member's_sign": {"agree": 4, "disagree": 0}, "on_each_pair's_order": {"agree": 6, "disagree": 0}, "mean_difference": 0.16, "mean_absolute_difference_as_percent_of_the_mean_size": 1.4, "mean_absolute_difference_in_changes_between_members_as_percent_of_their_mean_size": 16.7}}}, {"quantity": "the threshold at 0 K of dissociative attachment, with the electron on what remains, in eV", "methods_and_checks": ["A threshold is the least energy that an electron has to bring for the parts at rest, with no barrier or resonance calculated, and a negative one means that the step gives out energy. Single points in PySCF, in a triple-zeta basis with diffuse functions (quadruple zeta for CCSD(T)), on ωB97X-D3(BJ) structures, with a shared spin–orbit shift and, unless the value is vertical, zero-point energy. A member may never have been made. Each ion has the lowest form that any start reached. Other isomers weren't searched for, and may lie lower. Thresholds of attachment aren't checked against measurements."], "members": [{"member": "e⁻ + SbO → Sb⁻ + O", "ωB97M-V": 3.03, "PBE0-D3(BJ)": 2.96, "r²SCAN-D4": 3.17, "B2GP-PLYP-D3(BJ)": 3.29, "CCSD(T)": 3.17}, {"member": "e⁻ + SbOF → SbF⁻ + O", "ωB97M-V": 3.27, "PBE0-D3(BJ)": 3.23, "r²SCAN-D4": 3.5, "B2GP-PLYP-D3(BJ)": 3.53, "CCSD(T)": 3.51}, {"member": "e⁻ + SbOF2 → SbF2⁻ + O", "ωB97M-V": 1.75, "PBE0-D3(BJ)": 1.81, "r²SCAN-D4": 2.07, "B2GP-PLYP-D3(BJ)": 1.75, "CCSD(T)": 1.78}, {"member": "e⁻ + SbOF3 → SbF3⁻ + O", "note": "ωB97M-V is 0.48 eV from CCSD(T) for this value, so the main value is unsure.", "ωB97M-V": 0.75, "PBE0-D3(BJ)": 0.74, "r²SCAN-D4": 0.97, "B2GP-PLYP-D3(BJ)": 0.91, "CCSD(T)": 1.23}], "agreement": {"margin": 0.05, "all methods": {"on_each_member's_sign": {"agree": 4, "disagree": 0}, "on_each_pair's_order": {"agree": 6, "disagree": 0}}, "PBE0-D3(BJ) against ωB97M-V": {"on_each_member's_sign": {"agree": 4, "disagree": 0}, "on_each_pair's_order": {"agree": 6, "disagree": 0}, "mean_difference": -0.015, "mean_absolute_difference_as_percent_of_the_mean_size": 2.0, "mean_absolute_difference_in_changes_between_members_as_percent_of_their_mean_size": 4.8}, "r²SCAN-D4 against ωB97M-V": {"on_each_member's_sign": {"agree": 4, "disagree": 0}, "on_each_pair's_order": {"agree": 6, "disagree": 0}, "mean_difference": 0.227, "mean_absolute_difference_as_percent_of_the_mean_size": 10.3, "mean_absolute_difference_in_changes_between_members_as_percent_of_their_mean_size": 6.2}, "B2GP-PLYP-D3(BJ) against ωB97M-V": {"on_each_member's_sign": {"agree": 4, "disagree": 0}, "on_each_pair's_order": {"agree": 6, "disagree": 0}, "mean_difference": 0.17, "mean_absolute_difference_as_percent_of_the_mean_size": 7.7, "mean_absolute_difference_in_changes_between_members_as_percent_of_their_mean_size": 10.0}, "CCSD(T) against ωB97M-V": {"on_each_member's_sign": {"agree": 4, "disagree": 0}, "on_each_pair's_order": {"agree": 6, "disagree": 0}, "mean_difference": 0.222, "mean_absolute_difference_as_percent_of_the_mean_size": 10.1, "mean_absolute_difference_in_changes_between_members_as_percent_of_their_mean_size": 16.4}}}]}